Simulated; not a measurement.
{"material": "amorphous SiO₂/largely crystalline HfO₂ with an oxide layer of 75% Sn and 25% Nb", "family": "dipole layers between amorphous silica and largely crystalline hafnia", "design": {"dopant": "Sn", "codopant": "Nb", "share": 25}, "added_cations_1e14_per_cm2": {"Nb": 1.81, "Sn": 5.44}, "method": "Learned potentials made this structure. NEP89 quenched the two films, and PET-MAD relaxed them, and then, with every mass set to 25 u, melted the middle of the stack at 5000 K, held it at 3200 K for 4.5 ps, cooled it to 1400 K in 9 ps and then to 100 K, and relaxed it. r²SCAN at 500 eV (PAW, Γ point, dipole correction) then relaxed it for up to 12 steps, towards 0.12 eV/Å. Atoms tagged 0 stayed where the potentials put them, and those tagged 2 moved as one body. The undoped stacks' and crystalline oxides' values were calculated beforehand in the DFT code, with the same PAW files. A threshold shift is the vacuum step of a blank, which is the same stack with a layer of HfO₂, less this stack's.", "check_against_measurements": "This method missed its check: for six elements, differences between mean shifts were 0.32 V off, where 0.25 was allowed and predicting no change gives 0.44. That supports a large change's direction, and not its size. The other quantities are unchecked. No measured shift was compared for Nb. No measured shift was compared for Sn.", "limits": "There is no silicon channel, gate metal or fixed charge, and the layer was put at the interface by hand. The potentials have no explicit long-range electrostatics. PET-MAD's energies favour large dipoles more than r²SCAN's do, so it probably exaggerates differences between layers. The slab's free faces can set its gap. The melt's height is fixed by an assumed volume for each oxide, which the added thickness mostly repeats.", "note": "This is one small glass. Its step scatters from glass to glass by 0.6 to 1.2 V, depending on the layer, so only the mean of many is a prediction. A state's shares are as the DFT code divides it among the atoms, and another division would give other shares.", "zero_of_the_shifts": "The blank only adds HfO₂ to HfO₂, which should shift nothing, yet its vacuum step lies 0.26 ± 0.05 V from that of the stack with no layer, for an unknown cause. So the zero of these shifts is unsure by about that much, and those from the blank were mostly more negative than the measured ones. This layer's mean shift is negative from the blank and positive from the stack with no layer, so the calculation doesn't show which way it moves a threshold.", "threshold_shift_of_all_cells_V": {"mean": -0.129, "standard_error": 0.076, "cells": 112, "mean_from_the_stack_with_no_layer": 0.129}, "r2SCAN": {"vacuum_step_hafnia_less_silica_eV": -2.118, "slab_gap_eV": 2.571, "highest_filled_state_shares": {"O": 0.96, "Si": 0.03, "Hf": 0.0, "Nb": 0.0, "Sn": 0.0}, "lowest_empty_state_shares": {"O": 0.57, "Si": 0.04, "Hf": 0.03, "Nb": 0.01, "Sn": 0.36}, "threshold_shift_V": 0.191, "largest_force_left_eV_per_angstrom": 0.085, "dopants": {"Nb": {"effective_coordination_number": 5.53, "oxygen_bond_angstrom": 1.973, "share_of_its_oxygens_on_Si": 0.0, "share_of_its_oxygens_on_Hf": 0.91}, "Sn": {"effective_coordination_number": 4.59, "oxygen_bond_angstrom": 2.02, "share_of_its_oxygens_on_Si": 0.63, "share_of_its_oxygens_on_Hf": 0.44}}, "Si_O_Si_bridges": 38, "oxygens_on_one_Si": 20, "O_O_bonds": 0}, "structure_from_the_learned_potentials": {"cell_angstrom": [10.5, 10.5, 29.0], "elements": "O O O O Si O O Si Si Si O O Si O O O O Si Si O O O O O Si Si O Si O O O O O Si Si Si O Si Si Si Si O O O O O O Si O O O O O O O O O O Si Si Si O O Si O O Si O O O Si O O O O O Hf O O Hf O O O O Hf O O O O O O O Hf O Hf O Hf O O Hf O O Hf Hf Hf Hf O Hf Hf O O Hf O O Hf O O O O O O Hf Hf O Hf O O O O O Hf Hf Hf O O Hf O Hf O O Hf O O O O O Nb O O O O O O Sn Sn Nb Sn Sn O O O O O O Sn Sn O O O", "tags": "1011010000011000100100010110010101111111100011011001010111101110100100012111122221221221111122111222111211122112121221212111211212122222122112221111111111111111111111111", "positions_angstrom": [[5.587, 9.886, 18.513], [8.428, 9.501, 7.181], [1.231, 2.502, 9.389], [1.954, 5.809, 10.3], [6.46, 1.243, 5.705], [2.906, 7.438, 12.232], [7.334, 5.438, 5.422], [0.918, 10.482, 6.219], [5.293, 10.36, 7.95], [8.407, 6.592, 5.88], [3.147, 2.494, 5.788], [0.54, 6.746, 13.583], [6.954, 7.711, 10.815], [2.041, 4.934, 5.758], [6.105, 4.55, 7.672], [6.341, 0.931, 7.297], [5.221, 0.059, 9.53], [0.314, 2.493, 8.032], [7.405, 8.448, 7.877], [2.949, 8.268, 9.098], [0.814, 1.424, 6.942], [8.409, 8.034, 5.05], [5.873, 8.886, 7.488], [4.744, 5.343, 9.783], [0.693, 5.272, 6.626], [4.207, 0.339, 12.736], [5.179, 1.217, 11.779], [3.574, 0.929, 5.833], [9.287, 2.164, 8.425], [5.145, 2.723, 9.508], [3.861, 0.274, 7.309], [3.036, 10.073, 11.931], [2.281, 0.068, 5.321], [1.458, 8.911, 8.907], [5.643, 0.668, 17.461], [2.096, 7.345, 13.597], [7.888, 3.87, 10.029], [0.731, 6.295, 9.412], [8.525, 2.405, 9.85], [8.688, 5.1, 10.721], [1.451, 10.077, 11.548], [7.872, 6.982, 7.372], [10.147, 10.115, 5.271], [5.003, 0.852, 5.035], [7.615, 8.328, 12.288], [0.354, 7.875, 9.527], [0.218, 3.897, 7.291], [5.721, 1.416, 10.263], [1.101, 1.151, 11.998], [9.927, 5.966, 5.855], [1.153, 6.205, 7.854], [5.381, 7.765, 11.119], [7.592, 0.254, 5.045], [7.027, 0.785, 16.543], [3.555, 4.084, 7.799], [7.342, 1.373, 10.196], [9.043, 9.575, 14.348], [7.59, 6.26, 10.758], [0.79, 2.463, 10.942], [6.264, 4.364, 6.04], [4.188, 6.344, 15.327], [1.337, 10.185, 9.938], [9.906, 5.426, 9.713], [4.898, 4.13, 8.712], [9.686, 2.346, 10.989], [6.743, 2.852, 5.59], [3.355, 4.049, 6.173], [1.619, 3.506, 11.851], [0.94, 9.397, 7.423], [4.732, 4.597, 5.485], [8.635, 9.6, 5.572], [7.471, 8.524, 9.513], [4.558, 9.572, 22.15], [2.132, 8.765, 14.468], [1.116, 0.884, 19.023], [4.451, 0.445, 16.417], [9.572, 4.644, 14.144], [7.327, 0.826, 23.909], [2.029, 9.571, 21.943], [0.787, 2.573, 23.532], [7.327, 7.829, 23.921], [5.835, 7.767, 20.046], [7.327, 4.322, 23.915], [4.884, 4.327, 23.958], [2.235, 2.618, 19.646], [4.884, 7.821, 23.96], [4.563, 2.575, 22.144], [3.349, 3.003, 18.117], [0.496, 6.356, 18.581], [8.46, 6.477, 14.34], [10.342, 9.735, 17.379], [3.509, 1.424, 13.764], [6.032, 2.573, 23.538], [9.806, 9.572, 22.152], [4.844, 4.264, 17.836], [8.214, 3.258, 14.357], [7.721, 6.302, 16.371], [4.885, 0.825, 23.96], [7.278, 6.082, 21.96], [6.031, 9.572, 23.541], [0.409, 8.736, 19.725], [1.806, 0.708, 15.919], [7.06, 6.103, 19.795], [0.782, 6.073, 23.534], [9.872, 4.451, 18.444], [7.088, 9.446, 19.881], [7.895, 0.807, 20.234], [3.444, 7.823, 22.429], [6.027, 6.074, 23.541], [3.266, 4.307, 20.399], [0.692, 3.444, 14.585], [8.691, 7.825, 22.443], [8.516, 4.364, 20.263], [7.277, 9.574, 21.956], [4.498, 7.757, 18.441], [4.561, 6.075, 22.141], [10.139, 4.327, 23.963], [6.092, 6.533, 17.831], [2.08, 7.826, 23.907], [5.796, 2.049, 18.364], [9.807, 6.077, 22.148], [2.102, 5.882, 19.841], [2.132, 9.727, 19.787], [9.408, 1.262, 16.115], [3.447, 4.324, 22.426], [3.587, 5.964, 18.471], [2.9, 9.15, 17.983], [2.034, 2.576, 21.943], [3.113, 7.839, 20.206], [2.08, 4.32, 23.9], [8.552, 9.733, 16.236], [3.449, 0.823, 22.427], [8.695, 4.325, 22.441], [10.14, 0.825, 23.961], [9.81, 2.577, 22.149], [0.786, 9.571, 23.533], [0.838, 4.181, 19.827], [8.697, 0.824, 22.438], [2.08, 0.821, 23.897], [8.476, 7.81, 20.275], [7.243, 2.698, 19.77], [2.031, 6.08, 21.948], [10.138, 7.821, 23.965], [7.282, 2.579, 21.954], [5.498, 6.526, 14.346], [9.306, 7.667, 16.599], [9.74, 7.951, 18.515], [6.678, 4.245, 16.703], [8.528, 2.84, 18.236], [9.258, 4.764, 16.331], [9.273, 4.86, 12.197], [3.248, 0.86, 20.343], [2.812, 6.226, 14.519], [6.271, 8.267, 13.849], [7.96, 2.771, 16.249], [0.502, 1.133, 17.153], [1.902, 2.458, 13.528], [9.561, 8.032, 13.328], [0.406, 9.072, 12.204], [4.151, 7.751, 16.263], [8.087, 9.118, 18.23], [4.262, 4.968, 16.096], [5.02, 9.78, 13.676], [5.995, 4.391, 19.613], [3.08, 9.585, 15.992], [3.629, 6.876, 10.441], [0.586, 2.961, 17.583], [8.502, 6.129, 18.362], [6.992, 8.378, 15.687]]}, "structure_after_r2SCAN": {"cell_angstrom": [10.5, 10.5, 29.0], "elements": "O O O O Si O O Si Si Si O O Si O O O O Si Si O O O O O Si Si O Si O O O O O Si Si Si O Si Si Si Si O O O O O O Si O O O O O O O O O O Si Si Si O O Si O O Si O O O Si O O O O O Hf O O Hf O O O O Hf O O O O O O O Hf O Hf O Hf O O Hf O O Hf Hf Hf Hf O Hf Hf O O Hf O O Hf O O O O O O Hf Hf O Hf O O O O O Hf Hf Hf O O Hf O Hf O O Hf O O O O O Nb O O O O O O Sn Sn Nb Sn Sn O O O O O O Sn Sn O O O", "tags": "1011010000011000100100010110010101111111100011011001010111101110100100012111122221221221111122111222111211122112121221212111211212122222122112221111111111111111111111111", "positions_angstrom": [[5.672, 10.315, 18.268], [8.428, 9.501, 7.181], [1.224, 2.538, 9.4], [1.915, 5.852, 10.324], [6.46, 1.243, 5.705], [2.889, 7.592, 12.166], [7.334, 5.438, 5.422], [0.918, 10.482, 6.219], [5.293, 10.36, 7.95], [8.407, 6.592, 5.88], [3.147, 2.494, 5.788], [0.498, 6.947, 13.559], [6.94, 7.788, 10.788], [2.041, 4.934, 5.758], [6.105, 4.55, 7.672], [6.341, 0.931, 7.297], [5.239, 0.08, 9.527], [0.314, 2.493, 8.032], [7.405, 8.448, 7.877], [2.967, 8.292, 9.079], [0.814, 1.424, 6.942], [8.409, 8.034, 5.05], [5.873, 8.886, 7.488], [4.723, 5.372, 9.764], [0.693, 5.272, 6.626], [4.23, 0.522, 12.648], [5.375, 1.22, 11.772], [3.574, 0.929, 5.833], [9.287, 2.164, 8.425], [5.156, 2.742, 9.523], [3.861, 0.274, 7.309], [3.099, 10.242, 11.815], [2.281, 0.068, 5.321], [1.483, 8.947, 8.892], [5.682, 1.098, 17.23], [2.039, 7.59, 13.512], [7.883, 3.928, 10.017], [0.716, 6.341, 9.396], [8.547, 2.467, 9.841], [8.676, 5.185, 10.664], [1.506, 10.178, 11.473], [7.872, 6.982, 7.372], [10.147, 10.115, 5.271], [5.003, 0.852, 5.035], [7.603, 8.554, 12.179], [0.375, 7.926, 9.52], [0.218, 3.897, 7.291], [5.788, 1.434, 10.224], [1.059, 1.187, 12.006], [9.927, 5.966, 5.855], [1.153, 6.205, 7.854], [5.371, 7.831, 11.124], [7.592, 0.254, 5.045], [7.05, 1.174, 16.283], [3.555, 4.084, 7.799], [7.396, 1.395, 10.136], [9.17, 9.936, 14.114], [7.572, 6.337, 10.798], [0.792, 2.53, 10.96], [6.264, 4.364, 6.04], [4.197, 6.65, 15.148], [1.373, 10.257, 9.872], [9.849, 5.519, 9.615], [4.898, 4.13, 8.712], [9.687, 2.436, 10.995], [6.743, 2.852, 5.59], [3.355, 4.049, 6.173], [1.624, 3.527, 11.903], [0.94, 9.397, 7.423], [4.732, 4.597, 5.485], [8.635, 9.6, 5.572], [7.487, 8.565, 9.493], [4.666, 10.018, 21.877], [2.08, 9.047, 14.331], [1.244, 1.262, 18.694], [4.452, 0.915, 16.227], [9.727, 4.947, 14.019], [7.434, 1.272, 23.636], [2.136, 10.016, 21.67], [0.894, 3.018, 23.259], [7.434, 8.274, 23.648], [5.948, 8.213, 19.793], [7.434, 4.767, 23.642], [4.991, 4.772, 23.685], [2.288, 3.035, 19.362], [4.991, 8.266, 23.688], [4.67, 3.02, 21.872], [3.416, 3.389, 17.856], [0.601, 6.784, 18.304], [8.445, 6.764, 14.149], [10.464, 10.143, 17.094], [3.603, 1.687, 13.576], [6.139, 3.019, 23.265], [9.913, 10.018, 21.879], [4.92, 4.659, 17.665], [8.288, 3.617, 14.219], [7.819, 6.668, 16.165], [4.992, 1.271, 23.688], [7.385, 6.527, 21.687], [6.138, 10.018, 23.268], [0.535, 9.158, 19.449], [1.839, 1.12, 15.452], [7.156, 6.55, 19.545], [0.889, 6.519, 23.261], [9.964, 4.88, 18.194], [7.198, 9.884, 19.612], [8.009, 1.243, 19.966], [3.551, 8.268, 22.156], [6.134, 6.519, 23.268], [3.364, 4.732, 20.113], [0.706, 3.656, 14.549], [8.798, 8.27, 22.17], [8.633, 4.787, 20.001], [7.384, 10.02, 21.683], [4.604, 8.183, 18.178], [4.668, 6.52, 21.868], [10.246, 4.772, 23.69], [6.195, 6.943, 17.611], [2.188, 8.272, 23.634], [5.884, 2.482, 18.12], [9.914, 6.522, 21.875], [2.201, 6.318, 19.575], [2.262, 10.151, 19.49], [9.447, 1.635, 15.94], [3.554, 4.77, 22.153], [3.69, 6.393, 18.228], [3.001, 9.56, 17.667], [2.141, 3.021, 21.67], [3.232, 8.284, 19.929], [2.188, 4.766, 23.628], [8.627, 10.112, 15.974], [3.556, 1.269, 22.154], [8.802, 4.771, 22.168], [10.247, 1.27, 23.688], [9.917, 3.022, 21.876], [0.893, 10.016, 23.26], [0.943, 4.634, 19.564], [8.804, 1.27, 22.165], [2.187, 1.266, 23.624], [8.59, 8.26, 20.017], [7.344, 3.136, 19.526], [2.138, 6.525, 21.675], [10.245, 8.267, 23.692], [7.39, 3.024, 21.681], [5.438, 6.765, 14.087], [9.412, 8.079, 16.327], [9.859, 8.379, 18.244], [6.778, 4.665, 16.524], [8.606, 3.262, 17.987], [9.388, 5.208, 16.147], [9.368, 5.007, 12.094], [3.339, 1.302, 20.07], [2.746, 6.526, 14.502], [6.217, 8.487, 13.673], [7.951, 3.111, 16.054], [0.6, 1.527, 16.842], [1.843, 2.464, 13.607], [9.544, 8.274, 13.218], [0.52, 9.096, 12.108], [4.27, 8.103, 16.015], [8.192, 9.532, 17.964], [4.346, 5.289, 15.924], [4.869, 9.952, 13.74], [6.107, 4.824, 19.41], [3.24, 9.958, 15.643], [3.609, 6.904, 10.423], [0.652, 3.315, 17.401], [8.614, 6.571, 18.14], [7.062, 8.721, 15.444]]}, "run_times": ["melt and quench of 2 cells with the learned potential PET-MAD, 64 runs (169 atoms): 3,264 to 5,570 s each on 4 vCPUs (AMD EPYC, Intel Xeon).", "r²SCAN relaxation, 126 runs (169 atoms): 157 to 1,310 s each on 16 vCPUs (AMD EPYC, Intel Xeon).", "HSE06 single point, 3 runs (169 atoms): 434 to 859 s each on 16 vCPUs (AMD EPYC, Intel Xeon)."]}